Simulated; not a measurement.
{"formula": "ThNI", "space_group": "P4/nmm", "property": "point defect", "of": {"defect": "O on I's site"}, "method": {"name": "r²SCAN+rVV10 supercell at one k-point, searched from several starting structures in PBEsol, corrected for its size, and set against HSE06's band edges", "program": "VASP 6.6.1, with our DFT code for the band edges and the permittivity, and pydefect 0.10.1 for the correction", "known_error": "Twenty-four acceptors' levels were 0.26 eV from measured ones on average, and mostly too deep; formation energies were 0.5 eV off for Schottky and Frenkel pairs, nearly all in halides, and a like calculation of neutral oxygen vacancies was 0.8 eV off."}, "notes": ["Charges from +1 to −1 were calculated, in a supercell of 48 atoms whose images lie 11.6 Å apart. There, at one k-point, VASP relaxed eight defect structures with PBEsol, and then, with r²SCAN+rVV10, the best at each charge that the defect held. A relaxation stops, often at its first step in the second functional, once it is predicted to gain under 4 meV more in the first or 8 meV in the second, and that gain is counted. One that runs out of steps may have up to 50 meV left. The size correction (after Kumagai and Oba) uses a static permittivity of 7 to 22 by axis.", "I₂, N₂ and O₂ are taken as no richer than at 1000 K and 1 bar, and all else is at 0 K.", "The remaining notes are on the crystal's structure and ground state.", "The gap in r²SCAN+rVV10 is typically 20 to 30% too narrow, by our tests.", "With spin–orbit coupling a gap in r²SCAN+rVV10 is usually too narrow, so it needn't be nearer the real one than the gap without."], "caution": "Some of these results are doubtful; see the notes after them.", "values": {"host_band_gap_eV": 3.71, "stable_charges": [1, -1], "transition_levels": [{"charges": "+1/-1", "above_valence_band_eV": 1.0, "below_conduction_band_eV": 2.72}], "formation_energy_with_fermi_level_at_valence_band_top_eV": {"+1": 2.29, "-1": 4.29}, "formation_energy_with_fermi_level_in_mid_gap_eV": 2.43, "growth_for_these_energies": {"favours_the_defect": "most", "chemical_potentials_from_elements_at_0_K_eV": {"O": -4.85, "I": -2.1}, "in_equilibrium_with": ["N₂ gas at 1000 K and 1 bar", "solid Th₃N₄ from the Materials Project", "solid ThO₂ from the Materials Project"]}}, "structure": {"origin_choice": 2, "cell": {"a": 4.108, "c": 9.267}, "sites": [["Th", "2c", 0.25, 0.25, 0.1227], ["N", "2a", 0.75, 0.25, 0], ["I", "2c", 0.25, 0.25, 0.6643]], "relaxed_in": "r²SCAN+rVV10", "starting_structure": "a calculated one from the Materials Project"}, "ground_state": {"method": "r²SCAN+rVV10", "program": "our DFT code", "energy_above_hull_meV_per_atom": 0, "magnetic_order": "none"}, "notes_on_the_results": {"notes": ["Aligned by the mean electrostatic potential, HSE06's valence-band top lies 0.37 eV below r²SCAN+rVV10's, and its conduction-band bottom 0.30 eV above r²SCAN+rVV10's, whose gap is 3.04 eV with the supercell's settings. These values leave out spin–orbit coupling, which narrows the ground state's gap by 0.24 eV. Unless it is said below, a deep level stays put while those edges move, so its depth changes by that edge's shift.", "The level (+1/−1) takes more than one electron at once (negative U), and there the charge 0 lies 0.31 eV higher.", "At a charge of −1, it has 3 Th at 2.24 to 3.60 Å, 4 N at 2.65 to 3.88 Å and 3 I at 3.34 to 4.26 Å, where I had 5 Th at 3.51 to 4.25 Å, 4 N at 3.73 Å and 8 I at 4.11 to 4.21 Å, and lies 1.5 Å off the site. At a charge of +1, it has 4 N at 1.52 to 3.39 Å, 3 Th at 2.39 to 2.61 Å and 1 I at 3.53 Å, where I had 5 Th at 3.51 to 4.25 Å, 4 N at 3.73 Å and 8 I at 4.11 to 4.21 Å, and lies 2.1 Å off the site.", "The following capture's numbers are only for information, and aren't settled, since one of its two states is never stable. At a charge of 0 the defect can capture an electron from the conduction-band bottom, which frees 3.02 eV. The atoms then move, by 4.5 amu^½ Å in mass-weighted distance, and give 1.02 eV to phonons, so the emission peaks at 2.00 eV. Of that relaxation, 0.22 eV is the correction for the cell's size, mostly for the ions' polarisation beyond it. The motion and its forces are only those within the cell. By the forces that set off that motion, the phonons' mean energy is 48 meV, and so the Huang–Rhys factor is 21. That makes the band 0.52 eV wide at half its height in the cold, and 0.61 eV at 300 K. The two states' parabolas cross 0.97 eV up, which is the classical barrier to capture without light. Any error in HSE06's gap passes into these energies. This capture is at the level (0/−1), 0.69 eV above the valence-band top and 3.02 eV below the conduction-band bottom. That isn't among the levels above, since the state at a charge of 0 misses being stable by 0.31 eV where it comes nearest. In that state the hole traps itself. 40% of its orbital is on one O, with 31% on one N and 12% on one Th, up to 4.4 Å away. The O's 2 bonds to Th, of 2.24 Å, lengthen by 0.11 Å. The O moves 0.39 Å relative to those neighbours.", "Much of the conduction-band bottom lies on Th, whose 5f levels r²SCAN+rVV10 misplaces, so the defect's levels are less sure than usual.", "With the Fermi level at the valence-band top, the formation energy is 3.59 eV at a charge of 0. By these runs that charge is never stable.", "At a charge of +1 it has moved so far that it is really an interstitial beside a vacancy. Only the nearest neighbours are listed, so longer bonds may be left out. HSE06 often makes so wide a gap too narrow, by a few tenths of an eV or, in the widest, by over 2 eV, so levels may lie further from one edge or both than is given, and one just inside the true gap may be missed. The edges' error also passes into the formation energies of charged states, and of those with a shallow or localised carrier."]}, "run_times": {"this_property": ["Our DFT code, r²SCAN single point, 2 runs (6 atoms): 3 s (64 k-points) and 8 s (256 k-points) on 4 vCPUs (Intel Xeon).", "Our DFT code, r²SCAN single point with band energies, 3 runs (6 atoms): from 4 s (64 k-points, bands at 10 k-points) to 9 s (64 k-points, bands at 55 k-points) on 4 vCPUs (Intel Xeon), summing to 18 s.", "Our DFT code, HSE06 single point with band energies (6 atoms, 36 k-points, bands at 2 k-points): 18 s on 16 vCPUs (Intel Xeon).", "Our DFT code, r²SCAN DFPT Γ-point phonons, permittivity and Born charges with their ground state (6 atoms, 64 k-points, 64-point k-mesh for the field's response in a reduced basis): 2.0 min on 4 vCPUs (Intel Xeon).", "pydefect, finite-size charge corrections, 10 runs: 2 to 3 s each on 4 vCPUs (AMD EPYC), summing to 26 s.", "Its runs, timed or not, include those on the perfect crystal, and any on an element, but not those behind its hull of competing phases."]}}